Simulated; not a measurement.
{"formula": "TlCdAlF6", "space_group": "Imma", "property": "refractive index and optical absorption", "method": {"name": "r²SCAN by independent particles, moved to HSE06's gap, without excitons, local fields, phonons or spin–orbit coupling", "program": "dft", "known_error": "In our tests on 54 crystals with direct gaps over 1.2 eV, it missed the refractive index measured below the gap by 3% on average, while Abbe numbers were about a quarter too high, and absorption near the edge was often only half the measured."}, "notes": ["If p, d or f levels of Tl form a band edge, spin–orbit coupling mixes them, which can brighten a weak or forbidden transition, though not one that parity forbids, and can shrink the spread between polarisations.", "The onsets rest on HSE06's gap, which is too narrow in such halides, and leave out excitons, which lower a real edge and so take back part of that error. In our tests on five, that gap lay from 1.5 eV under the measured edge of absorption to 0.3 above it.", "In our tests on five halides of Tl or Pb, HSE06's gap with the coupling was 0.4 to 1.0 eV narrower than the measured one.", "Coordinates of k are in the reciprocal axes of the conventional cell.", "The remaining notes are on the crystal's structure and ground state.", "Without spin–orbit coupling, the gap in r²SCAN of a halide of Tl or Pb is typically about 10% too narrow.", "With spin–orbit coupling a gap in r²SCAN is usually too narrow, so it needn't be nearer the real one than the gap without."], "caution": "Some of these results are doubtful; see the notes after them.", "values": {"refractive_index_at_long_wavelengths": 1.59, "electronic_permittivity": 2.53, "refractive_index_at_589_nm": 1.61, "refractive_index_at_589_nm_by_polarisation": {"along a": 1.61, "along b": 1.6, "along c": 1.61}, "birefringence_at_long_wavelengths": 0.008, "birefringence_at_589_nm": 0.009, "abbe_number": 47, "onset_of_direct_absorption_at_1_per_μm_eV": 6.22, "onset_above_band_gap_eV": 0.2, "onset_of_direct_absorption_at_10_per_μm_eV": 6.32, "direct_absorption_at_589_nm_per_μm": 0, "efficiency_of_an_ideal_solar_cell_0.5_μm_thick_by_direct_absorption_percent": 0.0}, "structure": {"cell": {"a": 7.173, "b": 7.473, "c": 9.928}, "sites": [["Tl", "4e", 0, 0.25, 0.6031], ["Cd", "4a", 0, 0, 0], ["Al", "4c", 0.25, 0.25, 0.25], ["F", "4e", 0, 0.25, 0.2347], ["F", "4e", 0, 0.25, 0.8883], ["F", "16j", 0.2412, 0.0806, 0.3781]], "relaxed_in": "r²SCAN", "starting_structure": "a calculated one from the Alexandria database"}, "ground_state": {"method": "r²SCAN", "program": "dft", "energy_above_hull_meV_per_atom": 12, "magnetic_order": "none"}, "notes_on_the_results": {"notes": ["Every transition is moved up by 0.87 eV, which makes the least direct gap 6.06 eV, as in HSE06. The band gap in HSE06 is 6.02 eV, and without phonons nothing is absorbed between the two.", "The transition across r²SCAN's least direct gap, at the zone-boundary point k = (0.5, 0, 0.5), is forbidden or nearly so: its Kane energy 2|p|²/m is under 0.01 eV. The first transition at that point whose mean Kane energy is 1 eV or more lies 0.25 eV higher.", "Some polarisation reaches 1 per μm at 6.16 eV, and at 6.41 eV all of them do, a spread of 0.25 eV. By axis, it is first reached at 6.16 eV along a, 6.41 eV along b and 6.28 eV along c.", "Up to 13 eV, the mean ε₂, smoothed by 0.1 eV, has peaks of 1.4 at 6.7 eV, 3.7 at 7.7 eV and 3.0 at 9.2 eV.", "Spin–orbit coupling, which is left out, narrows the least direct gap by 0.11 eV, and may move the onsets by as much."]}, "run_times": {"this_property": ["HSE06 single point with band energies (18 atoms, 3×3×3 k-mesh, bands at 6 k-points): 20 s on 16 vCPUs (AMD EPYC).", "r²SCAN single point with independent-particle optics (18 atoms, 4×4×4 k-mesh, 135 bands, k·p interpolation between the k-points): 66 s on 4 vCPUs (AMD EPYC).", "r²SCAN single point with independent-particle optics (18 atoms, 4×4×4 k-mesh, 1 k-point for the optics, 36 empty bands): 18 s on 4 vCPUs (AMD EPYC).", "Together these used 11 vCPU-minutes."]}}